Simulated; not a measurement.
{"formula": "Ba2CaB6O12", "space_group": "R-3c", "property": "surface energy and band edges", "of": {"face": "(0 0 0 1)", "termination": "Ba, with B3O6 at 0.75 Å beneath it as cut"}, "method": {"name": "r²SCAN on a slab, with HSE06 for the band edges that are marked so", "program": "dft", "known_error": "In our tests on ten faces, ionisation energies were on average 0.4 eV off in HSE06 and 0.8 in r²SCAN, and up to 1.1 and 1.7 too low (MgO), and seven faces' affinities 0.3 and 0.4 eV off on average, and up to 0.9 and 1.2; the surface energy is untested."}, "notes": ["The cut breaks 13.5 Ba–O (2.78 Å) bonds per nm², for the two new faces together.", "The slab is bare and stoichiometric. A learned potential (PET-OMat) chose its cut and starting positions, from which r²SCAN relaxed it, with its middle held. A reconstruction may have been missed.", "The remaining notes are on the crystal's structure and ground state.", "The gap in r²SCAN is typically 20 to 30% too narrow, by our tests."], "values": {"surface_energy_J_per_m2": 0.49, "ionisation_energy_eV": 5.74, "electron_affinity_eV": 0.1, "ionisation_energy_hse06_eV": 6.58, "electron_affinity_hse06_eV": -0.19, "tensile_surface_stress_averaged_over_directions_N_per_m": -0.4, "outer_atoms_move_out_from_slab_middle_A": {"Ba": -0.59}}, "structure": {"cell": {"a": 7.153, "c": 35.59}, "sites": [["Ba", "12c", 0, 0, 0.1462], ["Ca", "6a", 0, 0, 0.25], ["B", "36f", 0.0457, 0.2184, 0.4582], ["O", "36f", 0.0024, 0.2507, 0.7937], ["O", "36f", 0.0437, 0.2107, 0.5428]], "relaxed_in": "r²SCAN", "starting_structure": "a calculated one from the Materials Cloud three-dimensional crystals database, as copied in the data set Massive Atomic Diversity", "slab": {"atoms": 84, "thickness_A": 23.7, "surface_cell": {"a": 7.15, "b": 7.15, "gamma": 120.0}}}, "ground_state": {"method": "r²SCAN", "program": "dft", "energy_above_hull_meV_per_atom": 0, "magnetic_order": "none"}, "run_times": {"this_property": ["The learned potential PET-OMat, first guess at the structure, which DFT may not use (42 atoms): 8 s on 4 vCPUs (Intel Xeon).", "The learned potential PET-OMat, screening and relaxations of candidate slabs, 4 runs: from 4.2 min (at most 128 atoms, 1 face) to 14 min (at most 128 atoms, 8 faces) on 16 vCPUs (AMD EPYC), summing to 37 min.", "r²SCAN relaxation in a fixed cell, 6 runs (cell with vacuum): from 15 s (42 atoms, 9 k-points, 6 steps) to 2.4 min (252 atoms, 3 k-points, 7 steps) on 16 vCPUs (AMD EPYC), summing to 7.6 min.", "r²SCAN single point, 7 runs (cell with vacuum): from 15 s (84 atoms, 9 k-points) to 97 s (252 atoms, 3 k-points) on 16 vCPUs (AMD EPYC), summing to 5.6 min.", "r²SCAN single point, 5 runs (42 atoms): from 15 s (3×3×3 k-mesh) to 31 s (30 k-points) on 4 vCPUs (AMD EPYC), summing to 1.8 min.", "r²SCAN single point with band energies, 3 runs (cell with vacuum): from 30 s (84 atoms, 9 k-points, bands at 8 k-points) to 5.6 min (252 atoms, 3 k-points, bands at 10 k-points) on 16 vCPUs (AMD EPYC), summing to 9.3 min.", "r²SCAN single point with band energies (42 atoms, 16 k-points, bands at 1 k-point): 14 s on 4 vCPUs (AMD EPYC).", "HSE06 single point with band energies (42 atoms, 16 k-points, bands at 1 k-point): 31 s on 16 vCPUs (AMD EPYC).", "HSE06 single point, 3 runs (cell with vacuum): from 20 s (42 atoms, 4 k-points) to 3.9 min (168 atoms, 2 k-points) on 16 vCPUs (AMD EPYC), summing to 6.1 min.", "Together these used 18 vCPU-hours.", "These runs were for 3 cuts of its faces together."]}}